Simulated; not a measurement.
{"material": "amorphous Co₅₉B₃₀Ta₁₁", "nominal_atomic_percent": {"B": 30.0, "Co": 59.0, "Ta": 11.0}, "how_its_cells_were_made": "The learned potential PET-OMat-S 1.0 cooled 4 melts of about 100 atoms (starting temperature 3300 to 4000 K) at 92 to 110 K/ps, with its pressure corrected to DFT's, to 45% of their starting temperature, and then to 300 K in a few ps. VASP, in r²SCAN at one k-point, with collinear spin from a ferromagnetic start, then relaxed each glass's atoms and volume at 0 K. So fast a quench leaves more disorder than a real glass has, and the composition may really crystallise or unmix.", "cell": "Number 4 of 4. One cell's values scatter about the glass's.", "atoms_in_the_cell": {"B": 30, "Co": 59, "Ta": 11}, "structure": {"method": "A learned potential's quench, relaxed in r²SCAN by VASP.", "cubic_cell_side_angstrom": 9.941, "positions_angstrom": {"B": [[2.5, 6.84, 2.51], [0.1, 6.34, 0.15], [7.77, 0.92, 3.92], [7.49, 4.46, 0.61], [5.09, 3.01, 8.99], [8.45, 6.56, 6.52], [1.11, 0.42, 3.27], [6.62, 9.5, 8.96], [4.54, 4.37, 7.78], [2.72, 2.74, 1.17], [1.35, 4.33, 9.06], [1.99, 2.81, 8.18], [3.46, 7.13, 3.97], [8.16, 2.65, 7.14], [4.14, 7.44, 0.31], [1.7, 8.8, 7.19], [7.1, 6.45, 7.77], [4.18, 6.37, 5.4], [9.46, 3.02, 5.75], [9.16, 7.96, 0.35], [3.16, 3.15, 5.27], [6.48, 3.0, 1.06], [4.37, 5.83, 9.63], [1.95, 7.07, 7.66], [6.08, 3.58, 4.29], [6.02, 5.25, 7.0], [5.51, 1.22, 6.63], [8.54, 7.8, 2.16], [7.27, 6.05, 3.4], [9.85, 9.28, 7.33]], "Co": [[7.45, 2.81, 9.13], [1.06, 2.4, 0.05], [6.18, 3.13, 7.11], [1.07, 9.74, 5.44], [0.57, 9.87, 1.29], [7.35, 8.54, 0.6], [2.37, 8.81, 3.52], [4.88, 9.34, 0.4], [4.9, 2.16, 5.02], [4.38, 7.82, 2.36], [9.4, 1.18, 6.54], [0.0, 3.19, 7.89], [9.75, 5.04, 5.88], [8.78, 5.78, 1.89], [3.75, 5.56, 1.62], [7.32, 0.77, 7.37], [2.91, 5.28, 4.13], [3.8, 2.58, 7.27], [8.65, 6.76, 4.48], [2.58, 8.59, 0.86], [6.77, 4.33, 2.53], [4.27, 6.36, 7.45], [0.71, 7.42, 1.69], [1.28, 0.71, 7.94], [8.03, 6.32, 9.54], [4.68, 4.48, 5.69], [2.68, 0.81, 1.86], [3.33, 3.91, 9.55], [5.6, 9.03, 7.11], [6.45, 7.08, 5.94], [4.72, 2.05, 0.96], [6.44, 2.03, 2.98], [8.14, 8.26, 8.01], [1.32, 3.71, 4.43], [9.38, 4.38, 9.84], [2.59, 1.44, 4.21], [0.93, 6.49, 3.96], [8.21, 0.01, 2.28], [9.78, 8.74, 3.54], [1.57, 2.23, 6.2], [7.53, 2.37, 5.22], [6.2, 0.26, 4.96], [5.27, 5.95, 3.71], [5.38, 1.12, 8.6], [0.26, 7.52, 6.39], [2.38, 6.29, 9.49], [3.4, 8.49, 8.39], [8.08, 4.71, 7.63], [7.16, 4.9, 5.27], [6.01, 4.89, 9.02], [6.81, 8.1, 3.37], [1.12, 2.43, 2.5], [0.78, 8.27, 9.03], [2.66, 7.57, 5.83], [4.79, 8.31, 4.79], [9.66, 1.48, 4.2], [0.28, 5.87, 8.14], [5.81, 7.52, 8.9], [6.77, 0.94, 0.7]], "Ta": [[8.79, 2.46, 1.52], [3.5, 0.13, 6.15], [3.11, 1.01, 9.37], [4.03, 3.39, 2.98], [1.34, 4.76, 1.65], [4.79, 0.22, 2.97], [6.15, 6.46, 1.3], [9.01, 0.52, 9.3], [8.26, 9.06, 5.54], [8.99, 4.13, 3.71], [2.27, 4.83, 6.84]]}}, "density": {"method": "The volume that VASP's r²SCAN gave after the learned potential's quench.", "known_error": "Against 31 measured amorphous metals it was 3% high on average, and its root-mean-square error in a change was 9%.", "g_per_cm3": 9.79}}